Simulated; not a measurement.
{"formula": "Cu2(OH)3Cl", "space_group": "P2_1/m", "property": "altermagnetism and spin splitting", "method": {"name": "r²SCAN+U+rVV10 (U = 3 eV on Cu)", "program": "dft", "known_error": "Its classing of a given order agreed with a second analysis for all 137 antiferromagnets in our tests, so it is as sure as the calculated order and structure."}, "notes": ["The remaining notes are on the crystal's structure and ground state.", "In our tests on ten oxides and oxychlorides of divalent Cu, the gap in r²SCAN with a U missed measured ones by 0.4 eV on average, and was from 1.0 too narrow to 0.4 too wide.", "r²SCAN+U+rVV10 can choose the wrong magnetic order, or give one to a crystal that really has none."], "values": {"is_altermagnet": false, "largest_spin_moment_within_a_sphere_μB": 0.74, "best_other_order_less_best_altermagnet_meV_per_magnetic_atom": -3.2}, "structure": {"cell": {"a": 5.657, "b": 6.075, "c": 5.594, "beta": 93.18}, "sites": [["Cu", "2a", 0, 0, 0], ["Cu", "2e", 0.0111, 0.25, 0.5004], ["O", "2e", 0.8269, 0.25, 0.8728], ["O", "4f", 0.146, 0.5067, 0.683], ["H", "2e", 0.6663, 0.25, 0.9255], ["H", "4f", 0.3167, 0.5306, 0.6992], ["Cl", "2e", 0.3702, 0.25, 0.2048]], "relaxed_in": "r²SCAN+U+rVV10 (U = 3 eV on Cu)", "starting_structure": "a calculated one from the Materials Project"}, "ground_state": {"method": "r²SCAN+U+rVV10", "program": "dft", "energy_above_hull_meV_per_atom": 6, "magnetic_order": "antiferromagnetic"}, "notes_on_the_results": {"notes": ["In the calculated order, spins are opposed in all of the Cu2–Cu2 pairs at 3.04 Å and in half of the Cu1–Cu2 pairs at 3.18 Å. An element's sites are numbered as they come in the structure. The real crystal's pattern can be another.", "It isn't an altermagnet, since a translation takes one spin's atoms to the other's, which makes the two spins' bands the same at every k-point. Of the orders that were searched, the best altermagnet lies 3.2 meV per Cu higher. That compares the best order of each sort on the structure and k-points of the search's rougher runs, and so leaves out what each gains by relaxing.", "The remaining notes are on the crystal's structure and ground state.", "The crystal lies 6 meV per atom above another structure of this formula, a measured one (COD 9007718) in space group Pnma."]}}